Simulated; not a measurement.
{"formula": "Na3VO4·3H2O", "space_group": "R3", "property": "point defect", "of": {"defect": "F on O's site", "site": ["O", "9b", 0.1243, 0.6891, 0.8624]}, "method": {"name": "r²SCAN supercell at one k-point, searched from several starting structures in PBEsol, corrected for its size, and set against HSE06's band edges", "program": "VASP 6.6.1, with our DFT code for the band edges and the permittivity, and pydefect 0.10.1 for the correction"}, "notes": ["Only the nearest neighbours are listed, so longer bonds may be left out.", "The remaining notes are on the crystal's structure and ground state.", "In a chromate or an alkali metal's vanadate, the gap in r²SCAN can be too wide, as four were by 15 to 23% in our tests."], "caution": "Some of these results are doubtful; see the notes after them.", "values": {"stable_charges": null, "transition_levels": null, "formation_energy_with_fermi_level_at_valence_band_top_eV": null, "formation_energy_with_fermi_level_in_mid_gap_eV": null}, "structure": {"cell": {"a": 8.438, "c": 7.711}, "sites": [["Na", "9b", 0.0188, 0.2317, 0], ["V", "3a", 0, 0, 0.5888], ["O", "3a", 0, 0, 0.8089], ["O", "9b", 0.0831, 0.2171, 0.5048], ["O", "9b", 0.1243, 0.6891, 0.8624], ["H", "9b", 0.0145, 0.6748, 0.1863], ["H", "9b", 0.0371, 0.8336, 0.3049]], "relaxed_in": "r²SCAN", "starting_structure": "a calculated one from the Materials Project"}, "ground_state": {"method": "r²SCAN", "program": "our DFT code", "energy_above_hull_meV_per_atom": 0, "magnetic_order": "none"}, "notes_on_the_results": {"notes": ["Charges from +1 to −1 were calculated, in a supercell of 102 atoms whose images lie 10.1 Å apart. There, at one mean-value k-point, away from Γ, VASP relaxed 14 defect structures with PBEsol, and then, with r²SCAN, the best at each charge that the defect held. A relaxation stops, often at its first step in the second functional, once it is predicted to gain under 4 meV more in the first or 8 meV in the second, and that gain is counted. One that runs out of steps may have up to 50 meV left. The size correction (after Kumagai and Oba) uses a static permittivity of 6.6 to 6.9 by axis. Of three sites it is on the one that is lowest at a charge of +1, by 0.07 and 0.35 eV in PBEsol. Its other charges were started only there, and on another site its levels may differ.", "The band edges are HSE06's, by our DFT code, 5.7 eV apart. Aligned by the mean electrostatic potential, HSE06's valence-band top lies 0.72 eV below r²SCAN's, and its conduction-band bottom 0.59 eV above r²SCAN's, whose gap is 4.40 eV with the supercell's settings. Unless it is said below, a deep level stays put while those edges move, so its depth changes by that edge's shift.", "The defect's levels aren't settled, since at a charge of 0 and −1 a run didn't finish or didn't settle.", "The study goes on without counting those runs of the defect, so none of the numbers below is settled. As the Fermi level rises through the gap, the defect's charge goes from +1 to 0, then −1. (+1/0) lies 3.21 eV above the valence-band top and 2.49 eV below the conduction-band bottom: its electron traps itself on a single V (one with 4 O neighbours). That comes from the closed shell's own orbital, counted from the band edge, which avoids the self-interaction that spreads such a carrier. This level moves with that edge, so HSE06's shift is no part of its depth. (0/−1) isn't settled: it comes out 5.08 eV above the valence-band top and 0.62 eV below the conduction-band bottom, but would move towards the trapped electron's level by as much as that one is too deep. The crossing (+1/−1) doesn't depend on that, and lies 4.15 eV above the valence-band top. A missing state could only deepen the donor level.", "At a charge of +1, it has 2 H at 1.57 to 1.60 Å and 3 Na at 2.36 Å, where O had 2 H at 0.99 Å and 3 Na at 2.39 to 2.43 Å. At a charge of −1, it has 2 H at 1.52 to 2.12 Å and 3 Na at 2.08 to 2.28 Å, where O had 2 H at 0.99 Å and 1 Na at 2.42 Å (of which 1 H is now 2.43 Å away), and lies 1.0 Å off the site, and 2 H atoms have moved 0.8 to 1.1 Å off their sites. At a charge of 0 the defect has the trapped electron. 80% of its orbital is on one V, with 8% on one O nearby. The V's 4 bonds to O, of 1.68 to 1.84 Å, lengthen by between 0.04 and 0.10 Å.", "Formation energy, not settled: 0.69 eV with the Fermi level in mid-gap (−2.16 eV at the valence-band top and 0.43 eV at the conduction-band bottom), under the conditions of growth that favour the defect most, with chemical potentials, counted from the elements at 0 K, of −3.48 eV for F and −1.71 eV for O, in equilibrium with H₂ gas at 1000 K and 1 bar, solid NaF from the Materials Project, solid H₂O from the Materials Project and solid NaVO₃ from the Materials Project. Where the energy is below zero, the defect would form until it had moved the Fermi level.", "At a charge of 0 the defect can capture a hole from the valence-band top, which frees 3.21 eV. Its luminescence isn't settled, since its levels aren't, so these numbers are only for information. The atoms then move, by 2.0 amu^½ Å in mass-weighted distance, and give 1.28 eV to phonons, so the emission peaks at 1.94 eV. Of that relaxation, 0.48 eV is the correction for the cell's size, mostly for the ions' polarisation beyond it. The motion and its forces are only those within the cell. By the forces that set off that motion, the phonons' mean energy is 130 meV, and so the Huang–Rhys factor is 9.8. That makes the band 0.96 eV wide at half its height in the cold, and 0.97 eV at 300 K. The two states' parabolas cross 0.73 eV up, which is the classical barrier to capture without light. Any error in HSE06's gap passes into these energies.", "At a charge of 0 and −1 at least one starting structure didn't settle, or rearranged the whole cell, and is left out."], "on_the_method": {"known_error": "Twenty donors' levels were 0.15 eV from measured ones on average, but the seven deeper than 0.1 eV were 0.4 off and the worst 1.4; formation energies were 0.5 eV off for Schottky and Frenkel pairs, nearly all in halides, and a like calculation of neutral oxygen vacancies was 0.8 eV off."}}, "run_times": {"this_property": ["Our DFT code, r²SCAN single point (17 atoms, 4×4×4 k-mesh): 8 s on 4 vCPUs (Intel Xeon).", "Our DFT code, HSE06 single point with band energies (17 atoms, 54 k-points, bands at 3 k-points): 36 s on 16 vCPUs (Intel Xeon).", "Our DFT code, r²SCAN single point with band energies (17 atoms, 128 k-points, bands at 4 k-points): 10 s on 4 vCPUs (Intel Xeon).", "Our DFT code, r²SCAN DFPT Γ-point phonons, permittivity and Born charges with their ground state (17 atoms, 4×4×4 k-mesh, further k-points of its own for the field's response): 22 s on 16 vCPUs (AMD EPYC).", "pydefect, finite-size charge corrections, 20 runs: 2 to 4 s each on 4 vCPUs, summing to 61 s.", "Its runs, timed or not, include those on the perfect crystal, and any on an element, but not those behind its hull of competing phases."]}}